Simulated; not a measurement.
{"formula": "YbFeO3", "space_group": "Pnma", "property": "band gap and magnetic moments under pressure", "method": {"name": "r²SCAN+U (U = 2.5 eV on Fe), from cells of slightly less and more volume with the shape and atoms relaxed, at 0 K", "program": "dft", "known_error": "In our tests of r²SCAN on nine mostly stiff crystals without moments, the gap's dE/d ln V was on average 1.0 eV from the measured one and its dE/dP 7 meV per GPa, though a soft crystal's error per GPa can be many times that, and those tests say nothing of a magnet's slopes."}, "notes": ["The slopes leave out spin–orbit coupling, which can change them.", "The remaining notes are on the crystal's structure and ground state.", "A real form can lie above another if it is made at high pressure or temperature. DFT can also misrank two forms, as r²SCAN puts rutile above anatase, and hcp Co above bcc.", "r²SCAN binds trivalent Yb too weakly, by about 0.6 eV for each Yb atom beyond its usual error, and divalent YbCl₂ by 0.4, in our tests against measurement. It also puts Yb's filled 4f levels too high, which narrows the gap of a compound of divalent Yb or closes it.", "Beside the open 4f shell of trivalent Ce, Eu or Yb, the gap in r²SCAN+U usually opens at the 4f levels, and was 4 to 8 times too narrow in our tests on five oxides.", "r²SCAN+U can choose the wrong magnetic order, or give one to a crystal that really has none."], "caution": "Some of these results are doubtful; see the notes after them.", "structure": {"cell": {"a": 5.561, "b": 7.58, "c": 5.237}, "sites": [["Yb", "4c", 0.0703, 0.25, 0.4783], ["Fe", "4a", 0, 0, 0], ["O", "4c", 0.4537, 0.25, 0.6215], ["O", "8d", 0.1947, 0.5624, 0.691]], "relaxed_in": "r²SCAN+U (U = 2.5 eV on Fe)", "starting_structure": "a measured one from the Crystallography Open Database"}, "values": {"gap_slope_with_pressure_meV_per_GPa": 1.6, "gap_slope_with_log_volume_eV": -0.31, "least_direct_gap_slope_with_log_volume_eV": -0.31, "log_moment_slope_with_log_volume": 0.1, "hydrostatic_bulk_modulus_GPa": 194}, "ground_state": {"method": "r²SCAN+U", "program": "dft", "energy_above_hull_meV_per_atom": 16, "band_gap_eV": 0.57, "band_gap_with_spin_orbit_eV": 0.58, "magnetic_order": "antiferromagnetic", "kind_of_order_is_decided_in_this_method": false}, "notes_on_the_results": {"notes": ["With 2% less and more volume (steps of 0.02 in ln V), and the shape and atoms relaxed, in the same magnetic order, the pressure changes by +4.05 and −3.70 GPa, which is a bulk modulus of 194 GPa. Each 1% of volume changes a by 0.23%, b by 0.43% and c by 0.34%.", "The r²SCAN+U gap changes by +5 meV when squeezed and by −8 meV when stretched, so dE/d ln V is −0.31 eV and dE/dP is 1.6 meV per GPa.", "The least direct gap changes by +4 meV when squeezed and by −8 meV when stretched, so its dE/d ln V is −0.31 eV and its dE/dP is 1.6 meV per GPa. The two sides differ, so that slope is rough.", "The integral of the spin density's size, which is 1.08 μB per atom, changes by −0.21% when squeezed and by +0.19% when stretched, so d ln m/d ln V is 0.10.", "Its elastic constants didn't settle whether the structure is mechanically stable, and these results are for it with its symmetry kept.", "A slope of under 1 eV in the volume is within the method's error, so even its sign is unsure.", "The remaining notes are on the crystal's structure and ground state.", "The crystal lies 16 meV per atom above another structure of this formula, one built by analogy in space group P6_3cm.", "The magnetic order is undecided, since the lowest states are too close to rank with confidence.", "The gap depends on the order: in r²SCAN+U and on the same k-points, another state, with a net moment of 1.0 μB per formula unit, has a gap that is 0.07 eV narrower.", "In its magnetic order, a distortion shifts atoms by up to 0.03 Å, which is averaged out in the structure that is given."]}, "run_times": {"this_property": ["r²SCAN+U relaxation in a fixed cell, 7 runs (20 atoms, 200 k-points, spin-polarised): from 29 min (9 steps) to 50 min (8 steps) on 16 vCPUs (Intel Xeon), summing to 4.5 h.", "r²SCAN+U relaxation in a fixed cell (20 atoms, 200 k-points, spin-polarised, 12 steps): 41 min on 32 vCPUs (Intel Xeon).", "r²SCAN+U relaxation in a fixed cell, with its SCF unconverged (20 atoms, 200 k-points, spin-polarised): 15 min on 16 vCPUs (Intel Xeon).", "r²SCAN+U single point with band energies, 3 runs (20 atoms, 200 k-points, bands at 75 k-points, spin-polarised): 10 to 22 min each on 16 vCPUs (Intel Xeon), summing to 44 min.", "Together these used 110 vCPU-hours."]}}